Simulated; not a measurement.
{"formula": "Ag5MnBr12", "space_group": "C2/m", "property": "magnetic ground state among collinear orders", "method": {"name": "r²SCAN+rVV10", "program": "dft", "known_error": "On oxides and halides that come out as metals without a U in our tests, it told rightly whether a magnet has a net moment or is an antiferromagnet in 25 of 44, and gave moments to 32 of 38 that have no magnetic order. Its competing phases and elements may have used any of our builds. Put on one zero, their energies agreed within 0.13 meV per atom in nine of ten, but about one magnetic run in fifty ended in another state."}, "notes": ["The moments are spins alone, and a site's is that within a sphere whose radius is about 0.4 of its atom's shortest bond.", "A label such as Ag1 counts that element's sites, in the structure's order.", "The polarisation is averaged over about 0.1 eV.", "Moments that are too large can reverse the polarisation's sign, as they do in iron.", "In our tests, without rVV10, r²SCAN made most magnetic metals' net moments too large, a few by over half. A weak moment can be several times too large, and even a large one may not be real.", "Without a U, r²SCAN+rVV10 can turn an insulating oxide or halide with moments into a metal."], "caution": "Some of these results are doubtful; see the notes after them.", "structure": {"cell": {"a": 6.615, "b": 12.043, "c": 12.223, "beta": 79.66}, "sites": [["Ag", "2a", 0, 0, 0], ["Ag", "4g", 0, 0.3328, 0], ["Ag", "4h", 0, 0.1688, 0.5], ["Mn", "2d", 0, 0.5, 0.5], ["Br", "4i", 0.1676, 0, 0.6262], ["Br", "4i", 0.2683, 0, 0.1293], ["Br", "8j", 0.1304, 0.3464, 0.6242], ["Br", "8j", 0.2293, 0.1678, 0.8704]], "relaxed_in": "r²SCAN+rVV10", "starting_structure": "a calculated one from the Alexandria database"}, "values": {"magnetic_order": "ferrimagnetic", "kind_of_order_is_decided_in_this_method": true, "net_moment_μB_per_formula_unit": 0.06, "magnetisation_T": 0.001, "site_moments_μB": {"Ag1": -0.29, "Ag2": -0.3, "Ag3": -0.18, "Mn": 3.88, "Br1": -0.12, "Br2": -0.25, "Br3": -0.12, "Br4": -0.26}, "spin_polarisation_at_fermi_level_percent": 71, "list_of_orders": [{"order": "parallel spins on Mn with Ag1 and Ag2 opposed", "energy_meV_per_magnetic_atom": -51}, {"order": "spins opposed in none of the Mn–Mn pairs at 6.58 Å, none at 6.87 Å and all at 12.33 Å", "energy_meV_per_magnetic_atom": -25}, {"order": "spins opposed in none of the Mn–Mn pairs at 6.58 Å, all at 6.87 Å and none at 12.33 Å", "energy_meV_per_magnetic_atom": -24}, {"order": "spins opposed in none of the Mn–Mn pairs at 6.58 Å, all at 6.87 Å and all at 12.33 Å", "energy_meV_per_magnetic_atom": -16.2}, {"order": "spins opposed in all of the Mn–Mn pairs at 6.58 Å, half at 6.87 Å and all at 12.33 Å", "energy_meV_per_magnetic_atom": -10.5}, {"order": "parallel spins", "energy_meV_per_magnetic_atom": 0}]}, "ground_state": {"method": "r²SCAN+rVV10", "program": "dft", "energy_above_hull_meV_per_atom": 40}, "notes_on_the_results": {"notes": ["By their coarse meshes of k-points, the list's energies can be several meV off.", "This is the lowest state found from 50 collinear starts. The list's distances and energies, per Mn, are from rougher runs with fewer k-points, on the structure relaxed from parallel spins. With the two compared states relaxed and with the full k-points, the best other state whose large spins aren't parallel lies 28 meV per Mn higher. The list leaves out further states, from −25 up.", "The minority spin has a gap of 2.14 eV, with the Fermi level within 0.05 eV of its lower edge."]}}